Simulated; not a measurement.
{"formula": "TlMgGaF6", "space_group": "Imma", "property": "refractive index and optical absorption", "method": {"name": "r²SCAN by independent particles, moved to HSE06's gap, without excitons, local fields, phonons or spin–orbit coupling", "program": "dft", "known_error": "In our tests on 54 crystals with direct gaps over 1.2 eV, it missed the refractive index measured below the gap by 3% on average, while Abbe numbers were about a quarter too high, and absorption near the edge was often only half the measured."}, "notes": ["If p, d or f levels of Tl form a band edge, spin–orbit coupling mixes them, which can shrink the spread between polarisations.", "The onsets share the error of HSE06's gap. In our tests on ten halides of Tl or Pb, HSE06 without spin–orbit coupling missed the measured gap by 0.3 eV on average, either way.", "In our tests on five halides of Tl or Pb, HSE06's gap with the coupling was 0.4 to 1.0 eV narrower than the measured one.", "Coordinates of k are in the reciprocal axes of the conventional cell.", "The remaining notes are on the crystal's structure and ground state.", "Without spin–orbit coupling, the gap in r²SCAN of a halide of Tl or Pb is typically about 10% too narrow.", "With spin–orbit coupling a gap in r²SCAN is usually too narrow, so it needn't be nearer the real one than the gap without."], "caution": "Some of these results are doubtful; see the notes after them.", "structure": {"cell": {"a": 7.143, "b": 7.236, "c": 10.182}, "sites": [["Tl", "4e", 0, 0.25, 0.587], ["Mg", "4c", 0.25, 0.25, 0.25], ["Ga", "4a", 0, 0, 0], ["F", "4e", 0, 0.25, 0.3261], ["F", "4e", 0, 0.25, 0.9361], ["F", "16j", 0.1889, 0.0536, 0.1212]], "relaxed_in": "r²SCAN", "starting_structure": "a calculated one from the Alexandria database"}, "values": {"refractive_index_at_long_wavelengths": 1.55, "electronic_permittivity": 2.41, "refractive_index_at_589_nm": 1.57, "birefringence_at_long_wavelengths": 0.006, "birefringence_at_589_nm": 0.006, "abbe_number": 47, "onset_of_direct_absorption_at_1_per_μm_eV": 6.73, "onset_above_band_gap_eV": 0.02, "onset_of_direct_absorption_at_10_per_μm_eV": 6.75, "direct_absorption_at_589_nm_per_μm": 0, "efficiency_of_an_ideal_solar_cell_0.5_μm_thick_by_direct_absorption_percent": 0.0}, "ground_state": {"method": "r²SCAN", "program": "dft", "energy_above_hull_meV_per_atom": 0, "magnetic_order": "none"}, "notes_on_the_results": {"notes": ["Every transition is moved up by 0.81 eV, which makes the least direct gap 6.73 eV, as in HSE06. The band gap in HSE06 is 6.70 eV, and without phonons nothing is absorbed between the two.", "The transition across r²SCAN's least direct gap, at a point near k = (0, 0.17, 1), is allowed: its Kane energy 2|p|²/m is 2.44 eV, as a mean over polarisations (0.00 along a, 6.0 along b and 1.4 along c). That is summed over the 2 transitions within about 0.03 eV of the lowest.", "Some polarisation reaches 1 per μm at 6.73 eV, and at 6.83 eV all of them do, a spread of 0.11 eV. By axis, it is first reached at 6.83 eV along a, 6.73 eV along b and 6.73 eV along c.", "Up to 14 eV, the mean ε₂, smoothed by 0.1 eV, has peaks of 2.4 at 7.0 eV, 3.6 at 8.0 eV, 2.3 at 9.5 eV and 1.1 at 13.7 eV.", "Spin–orbit coupling, which is left out, narrows the least direct gap by 0.33 eV, and may move the onsets by as much."]}, "run_times": {"this_property": ["HSE06 single point with band energies (18 atoms, 3×3×3 k-mesh, bands at 7 k-points): 18 s on 16 vCPUs (AMD EPYC).", "r²SCAN single point with independent-particle optics (18 atoms, 4×4×4 k-mesh, 138 bands, k·p interpolation between the k-points): 59 s on 4 vCPUs (AMD EPYC).", "r²SCAN single point with independent-particle optics (18 atoms, 4×4×4 k-mesh, 1 k-point for the optics, 39 empty bands): 19 s on 4 vCPUs (AMD EPYC).", "Together these used 10 vCPU-minutes."]}}